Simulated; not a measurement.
{"formula": "ThP2O7", "space_group": "Pa-3", "property": "Raman spectrum", "method": {"name": "harmonic modes at Γ, from force constants, Born charges and Raman tensors by perturbation theory in r²SCAN, with Placzek's formula for a powder's areas at 532 nm and 300 K, off resonance", "program": "The DFT code, with our own scripts for the modes, their symmetries and their areas", "known_error": "In our tests on 40 insulators, half of 110 measured Raman lines were met within 1.4%, and nine in ten within 7%; none of those crystals had an imaginary mode at Γ."}, "notes": ["Strongest means of largest area. Widths aren't calculated, and a narrow line may stand taller.", "Only a few kinds of bond are examined in naming a mode's motion, so it may also stretch others.", "An imaginary frequency means that in r²SCAN the crystal would distort along that vibration.", "The vibrations are calculated without spin–orbit coupling, which can shift them with such heavy atoms.", "The remaining notes are on the crystal's structure and ground state.", "A real form can lie above another if it is made at high pressure or temperature. DFT can also misrank two forms, as r²SCAN puts rutile above anatase, and hcp Co above bcc.", "The gap in r²SCAN is typically 20 to 30% too narrow, by our tests."], "caution": "Some of these results are doubtful; see the notes after them.", "structure": {"cell": {"a": 8.983}, "sites": [["Th", "4a", 0, 0, 0], ["P", "8c", 0.3988, 0.3988, 0.3988], ["O", "4b", 0.5, 0.5, 0.5], ["O", "24d", 0.0557, 0.7392, 0.4291]], "relaxed_in": "r²SCAN", "starting_structure": "a calculated one from the Materials Project"}, "values": {"lines_allowed_by_symmetry": 20, "strongest_line_cm-1": null, "strongest_line_percent_of_area": null, "strongest_line_efficiency_1e-9_per_cm_per_sr": null, "total_efficiency_1e-9_per_cm_per_sr": null, "lines": [{"frequency_cm-1": 84, "symmetry": "Tg", "area_percent_of_strongest": null, "kinetic_energy_and_motion": "O 99%; turns P₂O₇ groups"}, {"frequency_cm-1": 154, "symmetry": "Ag", "area_percent_of_strongest": null, "kinetic_energy_and_motion": "O 100%; turns P₂O₇ groups"}, {"frequency_cm-1": 173, "symmetry": "Tg", "area_percent_of_strongest": null, "kinetic_energy_and_motion": "O 88%; turns P₂O₇ groups"}, {"frequency_cm-1": 186, "symmetry": "Eg", "area_percent_of_strongest": null, "kinetic_energy_and_motion": "O 85%; turns P₂O₇ groups"}, {"frequency_cm-1": 186, "symmetry": "Tg", "area_percent_of_strongest": null, "kinetic_energy_and_motion": "O 88%; turns P₂O₇ groups"}, {"frequency_cm-1": 301, "symmetry": "Ag", "area_percent_of_strongest": null, "kinetic_energy_and_motion": "O 88%; bends P₂O₇ groups"}, {"frequency_cm-1": 305, "symmetry": "Tg", "area_percent_of_strongest": null, "kinetic_energy_and_motion": "O 90%; bends P₂O₇ groups"}, {"frequency_cm-1": 309, "symmetry": "Eg", "area_percent_of_strongest": null, "kinetic_energy_and_motion": "O 96%; bends P₂O₇ groups"}, {"frequency_cm-1": 332, "symmetry": "Tg", "area_percent_of_strongest": null, "kinetic_energy_and_motion": "O 89%; bends P₂O₇ groups"}, {"frequency_cm-1": 337, "symmetry": "Tg", "area_percent_of_strongest": null, "kinetic_energy_and_motion": "O 91%; bends P₂O₇ groups"}, {"frequency_cm-1": 539, "symmetry": "Eg", "area_percent_of_strongest": null, "kinetic_energy_and_motion": "O 61%, P 39%; bends P₂O₇ groups"}, {"frequency_cm-1": 544, "symmetry": "Tg", "area_percent_of_strongest": null, "kinetic_energy_and_motion": "O 62%, P 38%; bends P₂O₇ groups"}, {"frequency_cm-1": 547, "symmetry": "Tg", "area_percent_of_strongest": null, "kinetic_energy_and_motion": "O 57%, P 43%; bends P₂O₇ groups"}, {"frequency_cm-1": 711, "symmetry": "Ag", "area_percent_of_strongest": null, "kinetic_energy_and_motion": "P 74%, O 26%; stretches P–O symmetrically"}, {"frequency_cm-1": 716, "symmetry": "Tg", "area_percent_of_strongest": null, "kinetic_energy_and_motion": "P 71%, O 29%; stretches P–O symmetrically"}, {"frequency_cm-1": 1064, "symmetry": "Eg", "area_percent_of_strongest": null, "kinetic_energy_and_motion": "O 59%, P 41%; stretches P–O antisymmetrically"}, {"frequency_cm-1": 1065, "symmetry": "Tg", "area_percent_of_strongest": null, "kinetic_energy_and_motion": "O 59%, P 41%; stretches P–O antisymmetrically"}, {"frequency_cm-1": 1101, "symmetry": "Tg", "area_percent_of_strongest": null, "kinetic_energy_and_motion": "O 84%, P 16%; stretches P–O symmetrically"}, {"frequency_cm-1": 1122, "symmetry": "Ag", "area_percent_of_strongest": null, "kinetic_energy_and_motion": "O 86%; stretches P–O symmetrically"}, {"frequency_cm-1": 1231, "symmetry": "Tg", "area_percent_of_strongest": null, "kinetic_energy_and_motion": "O 64%, P 36%; stretches P–O antisymmetrically"}], "optical_modes_by_where_symmetry_allows_them": {"Raman": "4Ag + 4Eg + 12Tg", "infrared": "17Tu", "neither Raman nor infrared": "6Au + 6Eu"}, "mean_electronic_permittivity": 2.47}, "ground_state": {"method": "r²SCAN", "program": "dft", "energy_above_hull_meV_per_atom": 19, "magnetic_order": "none"}, "notes_on_the_results": {"notes": ["By the unsettled areas, the line of largest area, at 1064 cm⁻¹ and of symmetry Eg, has an efficiency of 79.5 × 10⁻⁹ per cm and steradian, and 52% of the area of all the lines. Together, they have 154 × 10⁻⁹ per cm and steradian.", "No strongest line or area counts as a value, since the structure is unstable as calculated.", "For the three strongest lines by the unsettled areas, the sites with at least 15% of the kinetic energy are: O2 (59%) and P (41%) in the Eg line at 1064 cm⁻¹; O2 (86%) in the Ag line at 1122 cm⁻¹; O2 (59%) and P (41%) in the Tg line at 1065 cm⁻¹. An element's sites are numbered in the structure's order.", "An imaginary mode, Eu at 70i cm⁻¹, isn't Raman-active, and so isn't among the lines.", "Its harmonic spectrum, by frozen waves, has a mode of 80i cm⁻¹ at R, so the crystal may distort at 0 K, and all of this is for the undistorted structure.", "The remaining notes are on the crystal's structure and ground state.", "Another structure of this formula, one built by analogy with a form of UP₂O₇, in space group P2_12_12_1, lies 7 meV per atom below the crystal."]}, "run_times": {"this_property": ["r²SCAN DFPT Γ-point phonons, permittivity and Born charges with their ground state (40 atoms, 3×3×3 k-mesh, further k-points of its own for the field's response): 6.9 min on 4 vCPUs (Intel Xeon 6975P-C).", "r²SCAN DFPT Raman tensors and χ⁽²⁾ with their ground state (40 atoms, 2×2×2 k-mesh, further k-points of its own for the field's response): 60 s on 16 vCPUs (AMD EPYC).", "Together these used 44 vCPU-minutes."]}}